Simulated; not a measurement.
{"formula": "SrHf(PO4)2", "space_group": "C2/m", "property": "refractive index and optical absorption", "method": {"name": "r²SCAN by independent particles, moved to HSE06's gap, without excitons, local fields, phonons or spin–orbit coupling", "program": "dft", "known_error": "In our tests on 54 crystals with direct gaps over 1.2 eV, it missed the refractive index measured below the gap by 3% on average, while Abbe numbers were about a quarter too high, and absorption near the edge was often only half the measured."}, "notes": ["The onsets share the error of HSE06's gap. In our tests on 19 crystals other than halides to which it gave over 6 eV, HSE06 missed the measured gap, mostly an edge of absorption, by 0.65 eV on average, and was usually too narrow.", "Coordinates of k are in the reciprocal axes of the conventional cell.", "The remaining notes are on the crystal's structure and ground state.", "The gap in r²SCAN is typically 20 to 30% too narrow, by our tests."], "structure": {"cell": {"a": 8.315, "b": 5.318, "c": 7.528, "beta": 92.39}, "sites": [["Sr", "2a", 0, 0, 0], ["Hf", "2c", 0, 0, 0.5], ["P", "4i", 0.3636, 0, 0.7277], ["O", "4i", 0.2358, 0, 0.575], ["O", "4i", 0.2985, 0, 0.9111], ["O", "8j", 0.0304, 0.2625, 0.2977]], "relaxed_in": "r²SCAN", "starting_structure": "a calculated one, made by putting other elements into a structure from the Materials Project or the Crystallography Open Database and relaxing it with the learned potential PET-OMat"}, "values": {"refractive_index_at_long_wavelengths": 1.66, "electronic_permittivity": 2.77, "refractive_index_at_589_nm": 1.68, "refractive_index_at_589_nm_by_polarisation": {"along b": 1.66, "at 31° from a": 1.68, "at 33° from c": 1.7}, "birefringence_at_long_wavelengths": 0.039, "birefringence_at_589_nm": 0.041, "abbe_number": 64, "onset_of_direct_absorption_at_1_per_μm_eV": 6.76, "onset_above_band_gap_eV": 0.13, "onset_of_direct_absorption_at_10_per_μm_eV": 7.37, "direct_absorption_at_589_nm_per_μm": 0, "efficiency_of_an_ideal_solar_cell_0.5_μm_thick_by_direct_absorption_percent": 0.0}, "ground_state": {"method": "r²SCAN", "program": "dft", "energy_above_hull_meV_per_atom": 9, "magnetic_order": "none"}, "notes_on_the_results": {"notes": ["Every transition is moved up by 1.23 eV, which makes the least direct gap 6.63 eV, as in HSE06. That is also its band gap.", "The transition across r²SCAN's least direct gap, at the zone-boundary point k = (1, 0, 0), is forbidden or nearly so: its Kane energy 2|p|²/m is under 0.01 eV. The first transition at that point whose mean Kane energy is 1 eV or more lies 1.32 eV higher.", "Some polarisation reaches 1 per μm at 6.72 eV, and at 7.15 eV all of them do, a spread of 0.43 eV. The first polarisation lies along b and the last perpendicular to the bc plane, 90° apart.", "Up to 14 eV, the mean ε₂, smoothed, has peaks of 2.8 at 8.0 eV, 2.6 at 9.9 eV and 3.5 at 12.0 eV."]}, "run_times": {"this_property": ["HSE06 single point with band energies (12 atoms, 36 k-points, bands at 3 k-points): 13 s on 16 vCPUs (AMD EPYC).", "r²SCAN single point with independent-particle optics, 2 runs (12 atoms, 96 k-points): 12 s (1 k-point for the optics, 34 empty bands) and 2.0 min (47 empty bands) on 4 vCPUs (AMD EPYC).", "Together these used 12 vCPU-minutes."]}}